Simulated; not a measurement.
{"formula": "(H3O)2LiTiF6", "space_group": "C2/m", "property": "refractive index and optical absorption", "method": {"name": "r²SCAN+U+rVV10 by independent particles, moved to HSE06's gap, without excitons, local fields, phonons or spin–orbit coupling", "program": "dft", "known_error": "We have no test on magnets, and in our tests on 54 other crystals with direct gaps over 1.2 eV, it missed the refractive index measured below the gap by 3% on average."}, "notes": ["In a magnet one shift for all transitions is crude, and those within an ion's own shell, which colour many such crystals, are missing. Local fields would lower the index and the absorption most for light polarised perpendicular to its chains.", "The onsets share the error of HSE06's gap. In our tests on seven magnetic oxides of Ti or V, HSE06's gap was 0.9 to 2.2 eV wider than the measured one.", "Coordinates of k are in the reciprocal axes of the conventional cell.", "The remaining notes are on the crystal's structure and ground state.", "In our tests on five chlorides and bromides, the gap in r²SCAN with a U was up to 1.5 eV too narrow. We have tested no fluoride, whose gap may be several eV too narrow.", "r²SCAN+U+rVV10 can choose the wrong magnetic order, or give one to a crystal that really has none.", "A U can give moments to a compound with one d electron that really has none, as it does the metal SrVO₃, and VO₂, whose ions really pair."], "caution": "The crystal's structure or ground state is in some doubt; see the notes after the results.", "values": {"refractive_index_at_long_wavelengths": 1.44, "electronic_permittivity": 2.07, "refractive_index_at_589_nm": 1.45, "refractive_index_at_589_nm_by_polarisation": {"at 51° from c": 1.42, "along b": 1.45, "at 28° from a": 1.47}, "birefringence_at_long_wavelengths": 0.042, "birefringence_at_589_nm": 0.043, "abbe_number": 82, "onset_of_direct_absorption_at_1_per_μm_eV": 7.94, "onset_above_band_gap_eV": 4.39, "onset_of_direct_absorption_at_10_per_μm_eV": 8.18, "direct_absorption_at_589_nm_per_μm": 0, "efficiency_of_an_ideal_solar_cell_0.5_μm_thick_by_direct_absorption_percent": 0.0}, "structure": {"cell": {"a": 7.808, "b": 6.871, "c": 5.99, "beta": 112.94}, "sites": [["Li", "2a", 0, 0, 0], ["Ti", "2c", 0, 0, 0.5], ["O", "4i", 0.3225, 0, 0.2174], ["H", "4i", 0.3048, 0, 0.3784], ["H", "8j", 0.1066, 0.375, 0.7883], ["F", "4i", 0.2634, 0, 0.5901], ["F", "8j", 0.0251, 0.1871, 0.7701]], "relaxed_in": "r²SCAN+U+rVV10 (U = 1.4 eV on Ti)", "starting_structure": "a calculated one from the Alexandria database"}, "ground_state": {"method": "r²SCAN+U+rVV10", "program": "dft", "energy_above_hull_meV_per_atom": 40, "magnetic_order": "ferromagnetic", "kind_of_order_is_decided_in_this_method": false}, "notes_on_the_results": {"notes": ["Every transition is moved up by 1.31 eV, which makes the least direct gap 3.55 eV, as in HSE06. That is also its band gap.", "The transition across r²SCAN+U+rVV10's least direct gap, at the zone-boundary point k = (1, 0, −0.5), is forbidden or nearly so: its Kane energy 2|p|²/m is under 0.01 eV. No transition at that point up to 3.0 eV higher has a mean Kane energy of 1 eV.", "Direct absorption that is under 1 per μm, but can still matter in a thick piece, begins at the least direct gap of 3.55 eV.", "Some polarisation reaches 1 per μm at 7.89 eV, and at 8.06 eV all of them do, a spread of 0.17 eV. The first polarisation lies along b and the last at 28° from c, 90° apart.", "Up to 11 eV, the mean ε₂, smoothed by 0.1 eV, has a peak of 0.98 at 8.9 eV.", "The remaining notes are on the crystal's structure and ground state.", "The crystal's relaxation moved far from the starting structure.", "The magnetic order is undecided, since the lowest states are too close to rank with confidence.", "The gap depends on the order: in r²SCAN+U+rVV10 and on the same k-points, another state, with opposed spins and no net moment, has a gap that is 0.06 eV wider."]}, "run_times": {"this_property": ["HSE06 single point with band energies (16 atoms, 45 k-points, bands at 5 k-points, spin-polarised): 29 s on 16 vCPUs (Intel Xeon).", "r²SCAN+U+rVV10 single point with independent-particle optics (16 atoms, 288 k-points, 81 bands, k·p interpolation between the k-points, spin-polarised): 30 s on 16 vCPUs (Intel Xeon).", "r²SCAN+U+rVV10 single point with independent-particle optics (16 atoms, 288 k-points, 1 k-point for the optics, 27 empty bands, spin-polarised): 37 s on 16 vCPUs (Intel Xeon).", "Together these used 26 vCPU-minutes."]}}